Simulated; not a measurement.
{"formula": "K3Sm2DyS6", "space_group": "C2/m", "property": "electric field gradients and quadrupole couplings", "method": {"name": "r²SCAN+rVV10", "program": "our DFT code", "known_error": "In our tests on 74 crystals, 83 quadrupole couplings of various elements lay typically 10% from the measured ones, and within 25% four times in five, though small ones can be far off."}, "notes": ["The gradients are for atoms at rest. Vzz is the tensor's principal value of largest size. A coupling is the size of eQVzz/h, for the isotope's tabulated quadrupole moment Q (Stone, IAEA, INDC(NDS)-0833, 2021). A site's number counts its element's sites in the structure's order.", "Any hyperfine field from the 4f moments of Sm and Dy is left out.", "The remaining notes are on the crystal's structure and ground state.", "Sm and Dy are calculated as trivalent, with their 4f electrons held in the core, so those moments and levels are left out. Their PAW files are pslibrary's, regenerated with an added f projector that was set by agreement with VASP.", "Sm's empty 4f level may really lie below the conduction band, and narrow the gap.", "The gap in r²SCAN+rVV10 is usually too narrow, unless a real 4f level lies inside it."], "values": {"sites": {"K1": {"Vzz_1e21_V_per_m2": -1.68, "asymmetry": 0.06, "Vzz_axis": "at 45° to its shortest bond (to S)", "isotope": "39K", "quadrupole_coupling_size_MHz": 2.45, "highest_NQR_line_MHz": 1.23}, "K2": {"Vzz_1e21_V_per_m2": -1.66, "asymmetry": 0.01, "Vzz_axis": "at 44° to its shortest bond (to S)", "isotope": "39K", "quadrupole_coupling_size_MHz": 2.41, "highest_NQR_line_MHz": 1.21}, "Sm": {"Vzz_1e21_V_per_m2": null}, "Dy": {"Vzz_1e21_V_per_m2": null}, "S1": {"Vzz_1e21_V_per_m2": 0.3, "asymmetry": 0.1, "isotope": "33S", "quadrupole_coupling_size_MHz": 0.509, "highest_NQR_line_MHz": 0.255}, "S2": {"Vzz_1e21_V_per_m2": 0.29, "asymmetry": 0.14, "isotope": "33S", "quadrupole_coupling_size_MHz": 0.494, "highest_NQR_line_MHz": 0.248}}}, "structure": {"cell": {"a": 7.065, "b": 12.237, "c": 7.647, "beta": 107.94}, "sites": [["K", "2a", 0, 0, 0], ["K", "4g", 0, 0.3326, 0], ["Sm", "4h", 0, 0.1666, 0.5], ["Dy", "2d", 0, 0.5, 0.5], ["S", "4i", 0.2411, 0, 0.707], ["S", "8j", 0.2329, 0.336, 0.7069]], "relaxed_in": "r²SCAN+rVV10", "starting_structure": "a calculated one from the Alexandria database"}, "ground_state": {"method": "r²SCAN+rVV10", "program": "our DFT code", "energy_above_hull_meV_per_atom": 1, "magnetic_order_without_4f_moments": "none"}, "notes_on_the_results": {"notes": ["In 10²¹ V/m², Vzz comes out as +4.39 (asymmetry 0.00) at Sm and +3.15 (asymmetry 0.00) at Dy. That isn't given as a value, since the 4f electrons are frozen as a round shell, which leaves out their own gradient."]}, "run_times": {"this_property": ["Our DFT code, r²SCAN+rVV10 single point with electric field gradients (12 atoms, 135 k-points): 16 s on 16 vCPUs (Intel Xeon)."]}}